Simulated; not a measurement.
{"formula": "Sr2Cu3P4", "space_group": "Ibam", "property": "relaxed structure and formation energy", "method": {"name": "r²SCAN", "program": "dft", "known_error": "On compounds other than oxides and halides in our tests, it missed measured formation enthalpies by 0.06 eV per atom and volumes by 1.6% on average. Its competing phases and elements may have used any of our builds. Put on one zero, their energies agreed within 0.13 meV per atom in nine of ten, but about one magnetic run in fifty ended in another state."}, "notes": ["A learned potential took the relaxation's first steps, and DFT finished it. No distortion of lower symmetry was looked for, except any that an order of spins or orbitals brings, so the crystal may be unstable against one.", "The hull is built from a list of measured and predicted phases of these elements, in the same method. Most of those were relaxed by a learned potential and then loosely by DFT, which in a few left the potential's cell as it was.", "In our tests the cohesive energies of 22 transition metals missed by 0.4 eV per atom on average, and a compound carries its elements' errors in proportion.", "The states at the Fermi level are averaged over about 0.1 eV.", "A label such as Cu1 counts that element's sites, in the structure's order.", "The formation energy is relative to fcc Sr (ferromagnetic in r²SCAN, unlike the real metal; the moments lower that metal by about 8 meV per Sr atom), fcc Cu and black P (measured enthalpies usually start from red P or else from white P, which lies higher).", "Our list of phases has no other structure of this formula, so none was compared."], "values": {"formation_energy_eV_per_atom": -0.734, "energy_above_hull_meV_per_atom": 0, "cohesive_energy_eV_per_atom": 3.94, "band_gap_eV": 0.0, "states_at_fermi_level_per_eV_per_atom": 0.24, "unenhanced_sommerfeld_coefficient_mJ_per_K2_per_mol_of_atoms": 0.57, "density_g_per_cm3": 4.94, "volume_Å3_per_atom": 18.29, "magnetic_order": "none", "dimensions_of_bonding": 3, "is_polar": false, "nearest_neighbours_Å": {"P–P": 2.23, "Cu–P": 2.32, "Sr–P": 3.1}, "neighbours": {"Sr": "9 P at 3.10 to 3.32 Å and 2 Cu at 3.11 Å [1 more P at 3.97 Å]", "Cu1": "4 P at 2.41 Å and 4 Cu (2 at 2.68 and 2 at 2.98 Å) [CuP₄ tetrahedron, angles 104 to 117°]", "Cu2": "4 P (2 at 2.32 and 2 at 2.41 Å) and 1 Cu at 2.68 Å [CuP₄ tetrahedron, angles 102 to 117°]", "P1": "1 P at 2.23 Å, 2 Cu at 2.41 Å and 5 Sr at 3.10 to 3.20 Å", "P2": "1 P at 2.23 Å, 4 Cu (2 at 2.32 and 2 at 2.41 Å) and 4 Sr (1 at 3.12, 1 at 3.25 and 2 at 3.32 Å)"}, "shortest_distances_of_other_pairs_Å": {"Sr–Sr": 3.99}, "lowest_mixture_of_other_formulas": [{"formula": "SrCu2P4", "space_group": "Fddd", "share_of_atoms": 0.467, "formation_energy_eV_per_atom": -0.544, "structure_is_by_analogy": true}, {"formula": "SrCuP", "space_group": "P6_3/mmc", "share_of_atoms": 0.4, "formation_energy_eV_per_atom": -0.958, "structure_is_from": "the Materials Project"}, {"formula": "SrCu3P2", "space_group": "C2/m", "share_of_atoms": 0.133, "formation_energy_eV_per_atom": -0.556, "structure_is_from": "Alexandria"}], "energy_above_that_mixture_meV_per_atom": -23}, "structure": {"cell": {"a": 9.312, "b": 11.857, "c": 5.962}, "sites": [["Sr", "8j", 0.2086, 0.388, 0], ["Cu", "4a", 0, 0, 0.25], ["Cu", "8g", 0, 0.2263, 0.25], ["P", "8j", 0.1293, 0.6501, 0], ["P", "8j", 0.1346, 0.1204, 0]], "relaxed_in": "r²SCAN", "before_relaxation": {"source": "a guess, made by putting other elements into another crystal's structure, and relaxing or resizing it with learned potentials", "space_group": "Ibam", "cell": {"a": 9.322, "b": 11.818, "c": 5.974}, "sites": [["Sr", "8j", 0.2074, 0.3869, 0], ["Cu", "4a", 0, 0, 0.25], ["Cu", "8g", 0, 0.2251, 0.25], ["P", "8j", 0.1277, 0.6486, 0], ["P", "8j", 0.1369, 0.12, 0]]}}, "notes_on_the_results": {"notes": ["Through its 9 P, Sr shares faces with 4 Sr and 2 Cu, edges with 7 Sr and 4 Cu, and corners with 2 Sr and 12 Cu. Through its 4 P, Cu1 shares edges with 4 Sr and 4 Cu, and corners with 8 Sr and 4 Cu (Cu–P–Cu 116°). Through its 4 P, Cu2 shares faces with 2 Sr, edges with 2 Sr and 3 Cu, and corners with 8 Sr and 2 Cu (Cu–P–Cu 116°).", "The relaxed crystal is itself among the listed phases, one built by analogy with a form of Ba₂Cu₃P₄.", "No lower state came from starting with parallel spins.", "Its electrons could fill whole bands, but these overlap the next by at least 1.13 eV."]}, "run_times": {"relaxation_and_ground_state": ["The learned potential PET-MAD, first guess at the structure, which DFT may not use (18 atoms): 9 s on 4 vCPUs (Intel Xeon).", "r²SCAN single point, 2 runs (18 atoms): 15 s (96 k-points, light settings) and 19 s (32 k-points, spin-polarised) on 4 vCPUs (AMD EPYC).", "r²SCAN single point, 3 runs (18 atoms): from 6 s (96 k-points, spin-polarised, light settings) to 10 s (288 k-points) on 16 vCPUs (AMD EPYC), summing to 23 s.", "r²SCAN relaxation (18 atoms, 144 k-points, 5 steps): 16 s on 16 vCPUs (AMD EPYC).", "r²SCAN single point with band energies (18 atoms, 160 k-points, bands at 137 k-points): 30 s on 16 vCPUs (AMD EPYC).", "Together these used 21 vCPU-minutes."]}}